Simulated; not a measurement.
{"formula": "Ba4Mg3Ga2", "space_group": "C2/m", "property": "orbital make-up of the electronic states", "method": {"name": "r²SCAN, with Löwdin's projections of the states", "program": "our DFT code", "known_error": "In our tests on 61 crystals, our DFT code and VASP agreed within 0.05 eV on a centre and 1 point on a share nine times in ten, but another choice of orbitals often changes a share by 10 to 60% of itself, and typically moves a centre by 0.1 eV, or by 0.3 for an early metal's d and 0.7 for a metal's p."}, "notes": ["Our DFT code projects the states on free atoms' orbitals, made orthogonal by Löwdin's method, and our own script averages over energy, so counts and shares are approximate.", "A shell's centre is the mean energy of the middle 80% of its filled states, over all its element's atoms, and its marks are the means around their 10% and 90% points. Its count includes its share of the bonds, so a formally empty shell has one too.", "Energies are from the Fermi level, and states are counted down to −17 eV. A shell may have gaps between its marks, so its centre is a mean and needn't be a level. Weight in a distant band can pull a mark far out, and the centre too.", "Densities of states are of both spins, and are converged to about 5%, except beside narrow peaks and in dips. Those at the Fermi level are averaged over about 0.1 eV, so beside a steep edge they take in its tail.", "The rest of the states lies in shells that aren't named, such as most elements' outer s, or in no orbital, as between the atoms. Most metals' empty p shells aren't projected on, so their neighbours' counts and shares take in part of that weight.", "The empty d shell of Ba is projected on for the shares, and not for the counts.", "The d shell of Ba is wide enough to take in part of the neighbours' states, so its weight at the Fermi level can be too high.", "These states are calculated without spin–orbit coupling, which would split Ba 5p."], "caution": "The crystal's structure or ground state is in some doubt; see the notes after the results.", "structure": {"cell": {"a": 17.965, "b": 4.764, "c": 8.009, "beta": 107.06}, "sites": [["Ba", "4i", 0.2304, 0, 0.1881], ["Ba", "4i", 0.4191, 0, 0.633], ["Mg", "2a", 0, 0, 0], ["Mg", "4i", 0.0861, 0, 0.7282], ["Ga", "4i", 0.4026, 0, 0.0544]], "relaxed_in": "r²SCAN", "starting_structure": "a calculated one from the Alexandria database"}, "values": {"filled_shells": {"Ba 5p": {"electrons_per_atom": 6.0, "centre_eV": -14.23, "lower_mark_eV": -14.6, "upper_mark_eV": -14.0}, "Ga 4s": {"electrons_per_atom": 1.7, "centre_eV": -5.71, "lower_mark_eV": -6.7, "upper_mark_eV": -2.4}, "Ga 4p": {"electrons_per_atom": 3.4, "centre_eV": -1.34, "lower_mark_eV": -3.9, "upper_mark_eV": -0.2}}, "states_at_the_fermi_level_per_eV_per_atom": 0.65, "mean_states_per_eV_per_atom_in_ranges_from_the_fermi_level": {"−1.5 to 0 eV": 0.72, "−0.3 to 0 eV": 0.97, "0 to 0.3 eV": 0.63, "0 to 1.5 eV": 0.76}, "shares_at_the_fermi_level_percent": {"Ba 5d": 57, "Ga 4p": 22, "Ga 4s": 1, "the rest": 20}, "states_at_the_fermi_level_per_eV_per_atom_of_its_element": {"Ba 5d": 0.84, "Ga 4s": 0.025, "Ga 4p": 0.64}}, "ground_state": {"method": "r²SCAN", "program": "our DFT code", "energy_above_hull_meV_per_atom": 69, "magnetic_order": "ferromagnetic", "kind_of_order_is_decided_in_this_method": false}, "notes_on_the_results": {"notes": ["Within 1.5 eV of the Fermi level the density of states, per eV and atom and averaged over about 0.1 eV, is highest (1.07) at −0.25 eV. Within 1.5 eV of the Fermi level it is lowest (0.34) at the lower end of that range.", "The remaining notes are on the crystal's structure and ground state.", "The magnetic order is undecided, since no order with opposed spins was tried. DFT often gives a metal weak moments that the real one lacks, so this one's may not be real."]}, "run_times": {"this_property": ["Our DFT code, r²SCAN single point with density of states, 4 runs (9 atoms, 320 k-points, 1,764-point k-mesh for the density of states, spin-polarised): 2.9 to 3.5 min each on 16 vCPUs (AMD EPYC), summing to 13 min.", "Of these, the runs added for the analysis of the shells (methods run: r²SCAN) used 1.7 vCPU-hours.", "Of these, the runs added for the analysis of the Fermi level (methods run: r²SCAN) used 1.7 vCPU-hours.", "A calculation may also rest on runs that weren't added for it."]}}